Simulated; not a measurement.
{"formula": "ZrPN3", "space_group": "C2/c", "property": "effective masses", "method": {"name": "r²SCAN without spin–orbit coupling or phonons, as the bare bands' conductivity masses, averaged over each edge's carriers at 300 K", "program": "The DFT code and BoltzTraP2 26.3.1", "known_error": "In our tests against HSE06 with spin–orbit coupling, r²SCAN's mean masses were 8% off for the electrons of 12 semiconductors and 13% off for the holes of nine, which were mostly too light."}, "notes": ["A carrier's mass is the harmonic mean over directions.", "The distance to the next band is the least at one k-point, among the states within 0.1 eV of the edge.", "Coordinates of k are in the reciprocal axes of the conventional cell.", "The remaining notes are on the crystal's structure and ground state.", "The gap in r²SCAN is typically 20 to 30% too narrow, by our tests."], "values": {"electron_mass_mₑ": 0.92, "electron_masses_by_direction_mₑ": {"at 26° from [101]": 0.56, "at 9° from [10−1]": 1.0, "along b": 2.0}, "electron_density_of_states_mass_mₑ": 1.7, "effective_density_of_conduction_states_at_300_K_per_cm3": 5.5e+19, "conduction_bottom_at": "near k = (0.14, 0, −0.41)", "distance_to_the_next_conduction_band_eV": 0.22, "hole_mass_mₑ": 1.4, "hole_masses_by_direction_mₑ": {"at 17° from c": 0.74, "along b": 1.7, "at 17° from the normal to the bc plane": 4.7}, "hole_density_of_states_mass_mₑ": 1.7, "effective_density_of_valence_states_at_300_K_per_cm3": 5.6e+19, "valence_top_at": "zone-boundary point k = (1, 0, 0)", "distance_to_the_next_valence_band_eV": 0.13}, "structure": {"cell": {"a": 9.821, "b": 8.862, "c": 5.261, "beta": 105.36}, "sites": [["Zr", "4e", 0, 0.1034, 0.25], ["Zr", "4e", 0, 0.6739, 0.25], ["P", "8f", 0.2097, 0.4079, 0.2533], ["N", "8f", 0.1211, 0.1043, 0.6561], ["N", "8f", 0.1285, 0.2578, 0.1343], ["N", "8f", 0.1435, 0.4698, 0.5002]], "relaxed_in": "r²SCAN", "starting_structure": "a calculated one from the Alexandria database"}, "ground_state": {"method": "r²SCAN", "program": "dft", "energy_above_hull_meV_per_atom": 0, "magnetic_order": "none"}, "run_times": {"this_property": ["r²SCAN single point with band energies, 5 runs (20 atoms, 48 k-points): from 8 s (bands at 89 k-points) to 14 s (bands at 320 k-points) on 16 vCPUs (AMD EPYC), summing to 62 s.", "r²SCAN single point with band energies (20 atoms, 48 k-points, bands at 1 k-point): 8 s on 4 vCPUs (AMD EPYC).", "BoltzTraP2, band interpolation and Boltzmann transport (20 atoms, 5 bands, 591 irreducible k-points): 6 s on 4 vCPUs (Intel Xeon).", "Together these used 17 vCPU-minutes."]}}